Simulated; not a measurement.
{"formula": "TiV", "space_group": "Pm", "property": "altermagnetism and spin splitting", "method": {"name": "r²SCAN", "program": "dft", "known_error": "Its classing of a given order agreed with a second analysis for all 137 antiferromagnets in our tests, so it is as sure as the calculated order and structure."}, "notes": ["These values belong to the calculated collinear order, which may well not be the real one, and another order would have others.", "In the calculated order, spins are opposed in all of the V3–V5 pairs at 2.65 Å and in all of the V3–V4 pairs at 2.69 Å. An element's sites are numbered as they come in the structure. The real crystal's pattern can be another.", "The remaining notes are on the crystal's structure and ground state.", "A non-collinear magnetic order, of which none was calculated, may be lower.", "r²SCAN can give a metal moments that are too large, or that the real one lacks, and can choose the wrong order.", "r²SCAN's large moments on V made several metals' volumes over 5% too large in our tests."], "structure": {"cell": {"a": 5.261, "b": 4.494, "c": 6.879, "beta": 101.66}, "sites": [["Ti", "1a", 0, 0, 0], ["Ti", "1a", 0.1856, 0, 0.42], ["Ti", "1a", 0.5732, 0, 0.1915], ["Ti", "1b", 0.6761, 0.5, 0.9022], ["Ti", "1b", 0.8663, 0.5, 0.3294], ["V", "1a", 0.3814, 0, 0.8015], ["V", "1a", 0.7805, 0, 0.6094], ["V", "1b", 0.0875, 0.5, 0.7145], ["V", "1b", 0.2769, 0.5, 0.1085], ["V", "1b", 0.4684, 0.5, 0.5137]], "relaxed_in": "r²SCAN", "starting_structure": "a calculated one from the Open Quantum Materials Database"}, "values": {"is_altermagnet": false, "largest_spin_moment_within_a_sphere_μB": 2.01}, "ground_state": {"method": "r²SCAN", "program": "dft", "energy_above_hull_meV_per_atom": 34, "magnetic_order": "antiferromagnetic"}, "notes_on_the_results": {"notes": ["It isn't an altermagnet, since a translation takes one spin's atoms to the other's, which makes the two spins' bands the same at every k-point. None of the orders that were searched is one."]}}